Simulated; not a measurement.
{"formula": "Ca2Au8Sn", "space_group": "C2/m", "property": "Mössbauer parameters", "of": {"nucleus": "197Au"}, "method": {"name": "r²SCAN", "program": "dft", "known_error": "Those of linear gold(I) were 11 to 38% too small, and those of square-planar gold(III) up to 1.9 mm/s off, most of all where the measured one is near zero."}, "notes": ["Spin–orbit coupling is left out, which can move the gradients at and beside Au and Sn. In our tests it moved some heavy elements' by next to nothing, and Bi's in Bi₂Se₃ by over half.", "Where the asymmetry is near 1, the signs and Vzz's axis say little.", "The line was fitted to shifts from −1.47 to +2.45 mm/s, so one outside that range may be further off."], "structure": {"cell": {"a": 16.097, "b": 5.723, "c": 5.003, "beta": 101.48}, "sites": [["Ca", "4i", 0.3825, 0, 0.4205], ["Au", "4g", 0, 0.2598, 0], ["Au", "4i", 0.18, 0, 0.6144], ["Au", "8j", 0.1764, 0.2462, 0.1191], ["Sn", "2c", 0, 0, 0.5]], "relaxed_in": "r²SCAN", "starting_structure": "a calculated one from the Alexandria database"}, "values": {"sites": {"Au1": {"isomer_shift_mm_per_s": null, "quadrupole_splitting_mm_per_s": -0.75, "Vzz_1e21_V_per_m2": -6.58, "asymmetry": 0.71, "Vzz_axis": "along b (towards a neighbouring Au)"}, "Au2": {"isomer_shift_mm_per_s": null, "quadrupole_splitting_mm_per_s": 1.8, "Vzz_1e21_V_per_m2": 14.8, "asymmetry": 0.98}, "Au3": {"isomer_shift_mm_per_s": null, "quadrupole_splitting_mm_per_s": 0.89, "Vzz_1e21_V_per_m2": 8.1, "asymmetry": 0.49, "Vzz_axis": "at 72° to its shortest bond (to Au)"}}}, "ground_state": {"method": "r²SCAN", "program": "dft", "energy_above_hull_meV_per_atom": 45, "magnetic_order": "none"}, "notes_on_the_results": {"notes": ["The parameters are for atoms at rest. Velocities are for the γ ray of 77.3 keV. The splitting has the sign of eQVzz, for the ground level's tabulated quadrupole moment Q of +547 mb (Stone, IAEA, INDC(NDS)-0833, 2021). A site's number counts its element's sites in the structure's order.", "At Au1 the isomer shift comes out as +2.45 mm/s.", "At Au2 the isomer shift comes out as +2.93 mm/s.", "At Au2 the asymmetry is so near 1 that the quadrupole splitting and Vzz have no sign.", "At Au3 the isomer shift comes out as +1.92 mm/s.", "By Löwdin's projections in the DFT code, Au1's d orbitals hold 9.70 electrons, and dxy + dx²−y² − (dxz + dyz)/2 − dz² is −0.02, with z along the axis of Vzz; Au2's d orbitals hold 9.72 electrons, and dxy + dx²−y² − (dxz + dyz)/2 − dz² is 0.00, with z along the axis of Vzz; Au3's d orbitals hold 9.73 electrons, and dxy + dx²−y² − (dxz + dyz)/2 − dz² is 0.00, with z along the axis of Vzz. These counts move charge from anions to cations, so they compare only between sites with like neighbours, and to about 0.03 electron. A positive imbalance makes Vzz more positive, but uneven p orbitals, which aren't counted, often outweigh it.", "The isomer shift is against a source in Pt, from the density at the nucleus by a straight line that is fitted to the measured shifts of 12 sites. It misses those by nearly a fifth of their range, so the shift isn't given as a value."]}, "run_times": {"this_property": ["r²SCAN single point with electric field gradients (11 atoms, 864 k-points): 38 s on 16 vCPUs (Intel Xeon).", "r²SCAN single point with electric field gradients on a coarser k-mesh as a check (11 atoms, 432 k-points): 96 s on 4 vCPUs (Intel Xeon).", "r²SCAN single point (11 atoms, 432 k-points): 15 s on 16 vCPUs (AMD EPYC).", "Together these used 21 vCPU-minutes."]}}